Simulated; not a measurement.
{"material": "amorphous SiO₂/largely crystalline HfO₂ with an oxide layer of 50% Nb and 50% Sc", "family": "dipole layers between amorphous silica and largely crystalline hafnia", "design": {"dopant": "Sc", "codopant": "Nb", "share": 50}, "added_cations_1e14_per_cm2": {"Nb": 3.63, "Sc": 3.63}, "method": "Learned potentials made this structure. NEP89 quenched the two films, and PET-MAD relaxed them, and then, with every mass set to 25 u, melted the middle of the stack at 5000 K, held it at 3200 K for 4.5 ps, cooled it to 1400 K in 9 ps and then to 100 K, and relaxed it. r²SCAN at 500 eV (PAW, Γ point, dipole correction) then relaxed it for up to 12 steps, towards 0.12 eV/Å. Atoms tagged 0 stayed where the potentials put them, and those tagged 2 moved as one body. The undoped stacks' and crystalline oxides' values were calculated beforehand in the DFT code, with the same PAW files. A threshold shift is the vacuum step of a blank, which is the same stack with a layer of HfO₂, less this stack's.", "check_against_measurements": "This method missed its check: for six elements, differences between mean shifts were 0.32 V off, where 0.25 was allowed and predicting no change gives 0.44. That supports a large change's direction, and not its size. The other quantities are unchecked. No measured shift was compared for Nb. Measured with Sc alone, in other stacks: −0.05 V for a whole film of its oxide, with fixed charge taken out (Adachi et al., ECS Transactions 11(4), 157, 2007).", "limits": "There is no silicon channel, gate metal or fixed charge, and the layer was put at the interface by hand. The potentials have no explicit long-range electrostatics. PET-MAD's energies favour large dipoles more than r²SCAN's do, so it probably exaggerates differences between layers. The slab's free faces can set its gap. The melt's height is fixed by an assumed volume for each oxide, which the added thickness mostly repeats.", "note": "This is one small glass. Its step scatters from glass to glass by 0.6 to 1.2 V, depending on the layer, so only the mean of many is a prediction. A state's shares are as the DFT code divides it among the atoms, and another division would give other shares.", "zero_of_the_shifts": "The blank only adds HfO₂ to HfO₂, which should shift nothing, yet its vacuum step lies 0.26 ± 0.05 V from that of the stack with no layer, for an unknown cause. So the zero of these shifts is unsure by about that much, and those from the blank were mostly more negative than the measured ones. This layer's mean shift is negative from the blank and positive from the stack with no layer, so the calculation doesn't show which way it moves a threshold.", "threshold_shift_of_all_cells_V": {"mean": -0.1, "standard_error": 0.065, "cells": 128, "mean_from_the_stack_with_no_layer": 0.164}, "r2SCAN": {"vacuum_step_hafnia_less_silica_eV": -1.608, "slab_gap_eV": 3.082, "highest_filled_state_shares": {"O": 0.96, "Si": 0.0, "Hf": 0.04, "Nb": 0.0, "Sc": 0.0}, "lowest_empty_state_shares": {"O": 0.3, "Si": 0.0, "Hf": 0.02, "Nb": 0.6, "Sc": 0.08}, "threshold_shift_V": 0.437, "largest_force_left_eV_per_angstrom": 0.075, "dopants": {"Nb": {"effective_coordination_number": 4.85, "oxygen_bond_angstrom": 1.93, "share_of_its_oxygens_on_Si": 0.06, "share_of_its_oxygens_on_Hf": 0.78}, "Sc": {"effective_coordination_number": 4.29, "oxygen_bond_angstrom": 2.043, "share_of_its_oxygens_on_Si": 0.22, "share_of_its_oxygens_on_Hf": 0.78}}, "Si_O_Si_bridges": 45, "oxygens_on_one_Si": 6, "O_O_bonds": 0}, "structure_from_the_learned_potentials": {"cell_angstrom": [10.5, 10.5, 29.0], "elements": "O O O O O Si Si O O O O O O O Si O O Si O O O Si Si Si Si O O Si O O O Si O Si O O O O O O O Si O O O Si O Si O O Si Si O O Si O Si O O Si Si O O O Si O Si O O Si O Si Hf Hf Hf Hf Hf O O O O Hf O O Hf O Hf Hf Hf O O O O Hf O Hf O O O O O O O O O O O O O O O Hf Hf O Hf O Hf O O O Hf O Hf O O O O Hf O Hf O Hf Hf Hf O O O O O O O O O Hf O O O O Nb O Nb O O Sc O O Sc O Sc O Nb O O O O Nb Sc O", "tags": "111011110011111000011110100010110000011011011000010000010010110001100001212121212122212122111222111222212211211212212212111122111111212212212211111111111111111111111111", "positions_angstrom": [[3.386, 8.674, 13.025], [2.406, 8.531, 10.587], [2.149, 4.746, 9.982], [6.349, 4.383, 5.654], [6.963, 8.92, 9.246], [3.186, 7.701, 11.705], [1.579, 5.034, 11.466], [4.642, 7.282, 11.174], [3.03, 7.819, 6.006], [0.044, 4.913, 8.384], [10.387, 0.346, 9.816], [7.996, 3.87, 11.929], [7.857, 9.808, 11.722], [5.788, 5.043, 11.314], [3.816, 10.261, 13.252], [4.617, 9.996, 6.174], [5.6, 1.878, 5.66], [1.66, 4.864, 8.44], [2.139, 3.711, 7.408], [2.146, 6.47, 12.02], [7.337, 7.305, 11.268], [6.459, 3.582, 11.476], [2.501, 9.274, 9.183], [7.954, 4.515, 5.918], [6.012, 6.515, 10.724], [3.749, 8.804, 8.355], [10.024, 2.492, 7.34], [2.183, 3.877, 5.787], [6.476, 2.834, 10.009], [4.959, 3.397, 7.733], [1.622, 1.95, 10.992], [9.422, 3.471, 11.326], [3.728, 3.622, 5.357], [8.817, 10.15, 6.054], [9.662, 0.844, 5.322], [1.021, 2.878, 5.192], [1.15, 9.013, 8.352], [5.712, 2.827, 12.688], [6.236, 6.439, 9.116], [2.187, 6.271, 7.845], [10.486, 4.706, 11.532], [3.042, 1.322, 10.577], [5.723, 0.973, 8.132], [9.401, 8.505, 9.846], [2.722, 0.337, 9.359], [6.803, 7.678, 8.205], [1.872, 5.429, 5.379], [10.202, 9.527, 8.836], [5.679, 7.827, 7.036], [5.319, 0.13, 13.76], [5.149, 3.364, 6.105], [10.038, 2.383, 5.712], [9.385, 9.998, 7.555], [8.171, 4.303, 7.533], [5.798, 0.552, 6.55], [4.058, 2.37, 9.934], [9.48, 3.697, 8.281], [8.848, 3.365, 5.172], [9.832, 2.03, 11.97], [4.233, 8.568, 6.841], [7.929, 8.692, 10.578], [9.234, 3.165, 9.753], [7.244, 10.468, 6.171], [8.555, 5.945, 5.401], [9.135, 7.288, 6.121], [2.173, 4.058, 12.64], [5.339, 2.366, 8.936], [8.223, 7.359, 7.48], [0.26, 7.228, 6.298], [1.817, 6.752, 6.334], [8.934, 8.699, 5.319], [0.345, 0.935, 11.26], [0.954, 1.278, 23.392], [2.819, 4.807, 19.256], [3.549, 3.028, 22.307], [8.793, 8.241, 19.488], [8.797, 6.528, 22.284], [1.226, 3.439, 19.488], [2.432, 4.777, 22.012], [3.279, 5.628, 15.276], [7.677, 4.779, 21.999], [1.762, 1.369, 19.74], [4.92, 3.032, 23.781], [7.362, 10.022, 23.817], [6.214, 1.276, 23.403], [2.06, 8.57, 17.522], [3.55, 6.53, 22.304], [9.36, 1.725, 15.426], [8.795, 10.028, 22.283], [2.106, 3.026, 23.828], [4.664, 1.198, 16.286], [8.663, 1.307, 17.179], [0.641, 8.342, 15.525], [6.214, 4.778, 23.401], [10.164, 3.028, 23.759], [0.958, 4.775, 23.394], [0.421, 5.983, 17.45], [7.282, 8.556, 14.824], [9.204, 4.207, 17.858], [4.959, 1.284, 21.822], [4.959, 8.278, 21.82], [7.363, 6.528, 23.815], [2.104, 6.528, 23.821], [3.536, 2.902, 14.69], [7.678, 8.277, 21.996], [10.206, 1.281, 21.802], [9.06, 3.692, 15.118], [8.791, 3.087, 20.136], [10.207, 8.282, 21.804], [3.695, 3.035, 20.148], [5.201, 4.798, 18.669], [6.216, 8.275, 23.399], [1.789, 6.838, 16.336], [7.362, 3.029, 23.817], [0.958, 8.279, 23.392], [3.681, 6.594, 20.211], [3.547, 10.031, 22.304], [4.918, 10.031, 23.776], [6.286, 1.591, 19.01], [2.103, 10.029, 23.825], [0.276, 9.505, 17.325], [8.967, 6.372, 20.167], [2.633, 1.612, 16.098], [3.219, 6.322, 17.802], [10.165, 6.529, 23.758], [4.918, 6.53, 23.78], [9.429, 0.025, 14.331], [2.29, 8.153, 19.541], [7.032, 7.631, 18.734], [10.171, 4.833, 19.583], [8.252, 6.37, 16.154], [5.589, 2.14, 14.544], [8.795, 3.029, 22.284], [8.568, 1.373, 19.128], [2.431, 1.28, 22.009], [10.206, 4.776, 21.806], [3.183, 3.788, 17.292], [2.433, 8.282, 22.011], [4.957, 4.783, 21.821], [2.455, 10.05, 20.285], [10.162, 10.034, 23.758], [7.678, 1.277, 22.006], [8.425, 10.115, 20.114], [4.984, 0.257, 18.058], [1.312, 6.073, 19.805], [8.9, 8.731, 17.42], [0.275, 8.586, 19.186], [5.586, 6.749, 16.736], [4.635, 4.962, 16.699], [2.899, 1.054, 18.096], [2.123, 4.195, 14.479], [0.724, 5.487, 15.005], [0.116, 0.778, 18.837], [5.141, 7.16, 18.836], [4.294, 8.964, 18.85], [5.753, 3.879, 15.772], [0.801, 9.869, 14.182], [6.26, 9.633, 17.085], [5.639, 3.314, 19.95], [7.448, 1.51, 14.648], [9.527, 5.089, 16.254], [0.778, 0.548, 16.086], [1.077, 2.856, 15.324], [3.665, 0.535, 11.844], [2.751, 0.245, 14.428], [7.156, 8.042, 16.562], [7.514, 10.153, 13.622], [0.748, 10.274, 12.28]]}, "structure_after_r2SCAN": {"cell_angstrom": [10.5, 10.5, 29.0], "elements": "O O O O O Si Si O O O O O O O Si O O Si O O O Si Si Si Si O O Si O O O Si O Si O O O O O O O Si O O O Si O Si O O Si Si O O Si O Si O O Si Si O O O Si O Si O O Si O Si Hf Hf Hf Hf Hf O O O O Hf O O Hf O Hf Hf Hf O O O O Hf O Hf O O O O O O O O O O O O O O O Hf Hf O Hf O Hf O O O Hf O Hf O O O O Hf O Hf O Hf Hf Hf O O O O O O O O O Hf O O O O Nb O Nb O O Sc O O Sc O Sc O Nb O O O O Nb Sc O", "tags": "111011110011111000011110100010110000011011011000010000010010110001100001212121212122212122111222111222212211211212212212111122111111212212212211111111111111111111111111", "positions_angstrom": [[3.458, 8.557, 12.952], [2.406, 8.359, 10.545], [2.2, 4.713, 9.948], [6.349, 4.383, 5.654], [6.968, 8.899, 9.262], [3.24, 7.573, 11.652], [1.703, 4.906, 11.463], [4.702, 7.203, 11.12], [3.03, 7.819, 6.006], [0.044, 4.913, 8.384], [10.363, 0.346, 9.797], [8.078, 3.865, 11.908], [7.956, 9.733, 11.695], [5.85, 4.974, 11.323], [3.951, 10.118, 13.192], [4.617, 9.996, 6.174], [5.6, 1.878, 5.66], [1.66, 4.864, 8.44], [2.139, 3.711, 7.408], [2.248, 6.335, 12.052], [7.396, 7.231, 11.231], [6.549, 3.52, 11.469], [2.494, 9.21, 9.2], [7.954, 4.515, 5.918], [6.071, 6.434, 10.696], [3.749, 8.804, 8.355], [10.024, 2.492, 7.34], [2.183, 3.877, 5.787], [6.519, 2.808, 9.985], [4.959, 3.397, 7.733], [1.656, 1.912, 10.986], [9.498, 3.409, 11.34], [3.728, 3.622, 5.357], [8.817, 10.15, 6.054], [9.662, 0.844, 5.322], [1.021, 2.878, 5.192], [1.15, 9.013, 8.352], [5.882, 2.686, 12.676], [6.269, 6.4, 9.087], [2.187, 6.271, 7.845], [10.62, 4.579, 11.614], [3.084, 1.279, 10.606], [5.723, 0.973, 8.132], [9.435, 8.456, 9.814], [2.721, 0.257, 9.442], [6.803, 7.678, 8.205], [1.872, 5.429, 5.379], [10.202, 9.527, 8.836], [5.679, 7.827, 7.036], [5.477, -0.104, 13.678], [5.149, 3.364, 6.105], [10.038, 2.383, 5.712], [9.385, 9.998, 7.555], [8.171, 4.303, 7.533], [5.798, 0.552, 6.55], [4.079, 2.329, 9.935], [9.48, 3.697, 8.281], [8.848, 3.365, 5.172], [9.86, 1.949, 11.967], [4.233, 8.568, 6.841], [7.975, 8.627, 10.551], [9.302, 3.152, 9.761], [7.244, 10.468, 6.171], [8.555, 5.945, 5.401], [9.135, 7.288, 6.121], [2.464, 3.86, 12.466], [5.354, 2.363, 8.933], [8.223, 7.359, 7.48], [0.26, 7.228, 6.298], [1.817, 6.752, 6.334], [8.934, 8.699, 5.319], [0.383, 0.89, 11.229], [1.139, 0.56, 23.212], [2.991, 4.147, 19.033], [3.734, 2.31, 22.127], [9.056, 7.555, 19.292], [8.982, 5.81, 22.104], [1.435, 2.711, 19.426], [2.617, 4.059, 21.832], [3.521, 5.247, 15.09], [7.862, 4.061, 21.82], [1.811, 0.643, 19.651], [5.104, 2.314, 23.601], [7.547, 9.304, 23.637], [6.399, 0.559, 23.224], [2.313, 8.218, 17.299], [3.735, 5.812, 22.125], [9.56, 1.448, 15.391], [8.98, 9.31, 22.103], [2.291, 2.308, 23.648], [4.835, 0.853, 16.261], [8.778, 0.958, 17.103], [0.949, 8.103, 15.226], [6.399, 4.06, 23.221], [10.349, 2.31, 23.579], [1.143, 4.058, 23.214], [0.486, 6.072, 17.012], [7.457, 8.22, 14.719], [9.756, 3.792, 17.579], [5.144, 0.566, 21.642], [5.144, 7.56, 21.64], [7.548, 5.81, 23.635], [2.29, 5.81, 23.641], [3.778, 2.599, 14.633], [7.863, 7.56, 21.816], [10.391, 0.564, 21.622], [9.326, 3.396, 14.914], [8.94, 2.402, 19.935], [10.392, 7.564, 21.624], [3.959, 2.454, 19.975], [5.306, 4.296, 18.479], [6.4, 7.558, 23.219], [2.051, 6.574, 16.024], [7.547, 2.311, 23.637], [1.143, 7.561, 23.212], [3.805, 5.909, 20.038], [3.732, 9.313, 22.124], [5.103, 9.313, 23.596], [6.441, 1.03, 18.929], [2.288, 9.311, 23.645], [0.472, 9.039, 17.139], [9.146, 5.665, 19.988], [2.814, 1.328, 16.114], [3.324, 5.905, 17.645], [10.35, 5.811, 23.578], [5.103, 5.812, 23.6], [9.6, -0.241, 14.299], [2.475, 7.497, 19.238], [7.254, 7.044, 18.558], [10.346, 4.075, 19.489], [8.335, 5.92, 16.0], [5.784, 1.865, 14.481], [8.98, 2.311, 22.104], [8.612, 0.679, 18.998], [2.616, 0.562, 21.829], [10.391, 4.059, 21.626], [3.226, 3.331, 17.1], [2.618, 7.564, 21.831], [5.142, 4.065, 21.641], [2.595, 9.346, 20.116], [10.347, 9.316, 23.578], [7.863, 0.56, 21.826], [8.605, 9.379, 19.965], [5.101, -0.22, 17.966], [1.407, 5.336, 19.416], [9.065, 8.298, 17.25], [0.501, 7.967, 18.962], [5.708, 6.329, 16.604], [4.808, 4.631, 16.505], [3.021, 0.526, 18.031], [2.337, 3.798, 14.304], [0.985, 5.122, 14.778], [0.201, 0.096, 18.698], [5.344, 6.638, 18.77], [4.495, 8.404, 18.738], [6.02, 3.55, 15.724], [1.007, 9.714, 14.06], [6.409, 9.174, 17.021], [5.84, 2.86, 19.784], [7.633, 1.247, 14.61], [9.788, 4.822, 16.023], [0.934, 0.244, 16.077], [1.261, 2.452, 15.065], [3.756, 0.5, 11.858], [2.922, 0.058, 14.392], [7.353, 7.632, 16.429], [7.695, 9.908, 13.616], [0.853, 10.203, 12.18]]}, "run_times": ["melt and quench of 2 cells with the learned potential PET-MAD, 64 runs (168 atoms): 2,104 to 5,550 s each on 4 vCPUs (AMD EPYC, Intel Xeon).", "r²SCAN relaxation, 128 runs (168 atoms): 101 to 1,248 s each on 16 vCPUs (AMD EPYC, Intel Xeon).", "HSE06 single point, 4 runs (168 atoms): 422 to 907 s each on 16 vCPUs (AMD EPYC, Intel Xeon)."]}